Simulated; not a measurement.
{"formula": "CsPbYCl6", "space_group": "P312", "property": "band gap", "method": {"name": "HSE06, without phonons or spin–orbit coupling, but for the values that name the coupling", "program": "dft", "known_error": "In our tests on ten halides of Tl or Pb, HSE06 without spin–orbit coupling missed the measured gap by 0.3 eV on average, either way."}, "notes": ["HSE06's band edges were sought on its k-mesh, at points where the ground state's bands lie at or near their edges, and where its own levels pointed to a narrower gap. So a place that symmetry doesn't fix is usually taken from those bands, and is only rough.", "The change that spin–orbit coupling makes to the gap is from HSE06 made self-consistent with it.", "In our tests on five halides of Tl or Pb, HSE06's gap with the coupling was 0.4 to 1.0 eV narrower than the measured one.", "Coordinates of k are in the reciprocal axes of the conventional cell."], "structure": {"cell": {"a": 7.314, "c": 7.112}, "sites": [["Cs", "1a", 0, 0, 0], ["Pb", "1d", "1/3", "2/3", 0.5], ["Y", "1f", "2/3", "1/3", 0.5], ["Cl", "6l", 0.3917, 0.0245, 0.7175]], "relaxed_in": "r²SCAN+rVV10", "starting_structure": "a calculated one from the Alexandria database"}, "values": {"band_gap_eV": 5.57, "gap_type": "indirect", "valence_top_at": "near k = (0.33, 0.33, 0.36)", "conduction_bottom_at": "A", "least_direct_gap_eV": 5.64, "least_direct_gap_at": "near k = (0.33, 0.33, 0.24)", "band_gap_with_spin_orbit_eV": 4.62, "gap_type_with_spin_orbit": "direct, or nearly so", "least_direct_gap_with_spin_orbit_eV": 4.62}, "ground_state": {"method": "r²SCAN+rVV10", "program": "dft", "energy_above_hull_meV_per_atom": 58, "band_gap_eV": 4.97, "band_gap_with_spin_orbit_eV": 4.02, "magnetic_order": "none"}, "run_times": {"this_property": ["HSE06 single point with band energies, 2 runs (9 atoms): 14 s (12 k-points, bands at 3 k-points) and 15 s (3×3×3 k-mesh, bands at 7 k-points) on 16 vCPUs (AMD EPYC).", "HSE06+SOC single point with band energies (9 atoms, 12 k-points, bands at 3 k-points): 72 s on 16 vCPUs (AMD EPYC).", "Together these used 27 vCPU-minutes."]}}